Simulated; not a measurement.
{"series": "Core levels after adsorption of CH2 on the metals, nitrides and oxides that meet in selective deposition", "what_changes": "the surface", "about": "These values are gathered from the members' own records, and the series may have further members that aren't given here. A pair of members is compared in the methods that have both. The methods disagree on it if two put it in opposite orders, each by more than any stated margin, and it's otherwise too close to tell if one is within that margin. Signs are counted likewise. A percentage is null where the mean size is within the margin. Agreement between methods doesn't show that they're right.", "quantities": [{"quantity": "C 1s binding energy from the Fermi level, in eV", "methods_and_checks": ["Plane-wave PAW DFT in VASP 6.6.1, as the difference of total energies with and without a core hole, corrected on a surface for the hole's periodic images. Each functional takes the same structure, which r²SCAN+rVV10 in our DFT code relaxed, mostly from a learned potential's proposal. Each element's binding energies are tied to one measured line, so the functionals' agreement on their size shows little, and it's their changes between members that test them. The runs have a frozen core, and on our test molecules r²SCAN's 2p shifts of Al, Si, P and S were on average 6 to 7% larger than all-electron PySCF's, by up to 0.6 eV, and some metals' were off by as large a share or more. A small shift whose initial- and final-state parts nearly cancel can be off by a larger one. A member with unlike atoms of an element gives the sort that its note names. Unless the quantity names an element, that atom can be of another element from one member to the next, as the one that binds comes first. Outside metals each face has its own zero, its vacuum level, so a change of binding energy between faces includes that of their potentials, and spectra wouldn't show it as it stands. Members can differ in their site and coverage, and their own records have the known errors."], "members": [{"member": "bare Cu(111)", "note": "1s of C in CH2, bonded to 2 H, and to 3 Cu of the surface", "r²SCAN": 282.57, "RPBE": 282.72, "PBEsol": 282.86}, {"member": "bare Ru(0001)", "note": "1s of C in CH2, bonded to 2 H, and to 3 Ru of the surface", "r²SCAN": 283.5, "RPBE": 283.6, "PBEsol": 283.71}, {"member": "Ru(0001), with a quarter layer of O in hcp hollows (2×2)", "note": "1s of C in CH2, bonded to 2 H, and to 3 Ru of the surface", "r²SCAN": 283.46, "RPBE": 283.58, "PBEsol": 283.71}, {"member": "bare Mo(110)", "note": "1s of C in CH2, bonded to 2 H, and to 3 Mo of the surface", "r²SCAN": 283.35, "RPBE": 283.46, "PBEsol": 283.59}, {"member": "bare TiN(100)", "note": "1s of C in CH2, bonded to 2 H, and to N and Ti of the surface; its sort is unchecked against measurements", "r²SCAN": 284.81, "RPBE": 284.74, "PBEsol": 284.81}], "agreement": {"margin": 0.1, "all methods": {"on_each_member's_sign": {"agree": 5, "disagree": 0}, "on_each_pair's_order": {"agree": 9, "disagree": 0, "too_close_to_tell": 1}}, "RPBE against r²SCAN": {"on_each_member's_sign": {"agree": 5, "disagree": 0}, "on_each_pair's_order": {"agree": 9, "disagree": 0, "too_close_to_tell": 1}, "mean_difference": 0.082, "mean_absolute_difference_as_percent_of_the_mean_size": 0.0, "mean_absolute_difference_in_changes_between_members_as_percent_of_their_mean_size": 9.9}, "PBEsol against r²SCAN": {"on_each_member's_sign": {"agree": 5, "disagree": 0}, "on_each_pair's_order": {"agree": 9, "disagree": 0, "too_close_to_tell": 1}, "mean_difference": 0.198, "mean_absolute_difference_as_percent_of_the_mean_size": 0.1, "mean_absolute_difference_in_changes_between_members_as_percent_of_their_mean_size": 13.4}}}, {"quantity": "shift from the substrate's own line, of a surface atom that the species has changed, in eV", "methods_and_checks": ["Plane-wave PAW DFT in VASP 6.6.1, as the difference of total energies with and without a core hole, corrected on a surface for the hole's periodic images. Each functional takes the same structure, which r²SCAN+rVV10 in our DFT code relaxed, mostly from a learned potential's proposal. Each element's binding energies are tied to one measured line, so the functionals' agreement on their size shows little, and it's their changes between members that test them. The runs have a frozen core, and on our test molecules r²SCAN's 2p shifts of Al, Si, P and S were on average 6 to 7% larger than all-electron PySCF's, by up to 0.6 eV, and some metals' were off by as large a share or more. A small shift whose initial- and final-state parts nearly cancel can be off by a larger one. A member with unlike atoms of an element gives the sort that its note names. Unless the quantity names an element, that atom can be of another element from one member to the next, as the one that binds comes first. Outside metals each face has its own zero, its vacuum level, so a change of binding energy between faces includes that of their potentials, and spectra wouldn't show it as it stands. Members can differ in their site and coverage, and their own records have the known errors."], "members": [{"member": "bare Cu(111)", "note": "2p3/2 of surface Cu bonded to 9 Cu, and to C of the species", "r²SCAN": -0.09, "RPBE": -0.08, "PBEsol": -0.07}, {"member": "bare Ru(0001)", "note": "3d5/2 of surface Ru bonded to 9 Ru, and to C of the species", "r²SCAN": -0.24, "RPBE": -0.24, "PBEsol": -0.23}, {"member": "Ru(0001), with a quarter layer of O in hcp hollows (2×2)", "note": "3d5/2 of surface Ru bonded to O and 9 Ru, and to C of the species", "r²SCAN": 0.14, "RPBE": 0.13, "PBEsol": 0.12}, {"member": "bare Mo(110)", "note": "3d5/2 of surface Mo bonded to 10 Mo, and to C of the species", "r²SCAN": -0.12, "RPBE": -0.14, "PBEsol": -0.13}, {"member": "bare TiN(100)", "note": "2p3/2 of surface Ti bonded to 5 N, and to C of the species; its sort is unchecked against measurements", "r²SCAN": 0.18, "RPBE": 0.11, "PBEsol": 0.08}, {"member": "Si(100)-(2×1), with one H on each dimer atom", "note": "2p3/2 of surface Si bonded to 3 Si, and to C of the species; its own record has a doubt", "r²SCAN": 0.19, "HSE06": 0.19, "PBEsol": 0.17}, {"member": "β-Si₃N₄(0001) with 6.0 NH₂ and 6.0 NH per nm²", "note": "1s of surface N bonded to 2 H and Si, and to C of the species; its sort is unchecked against measurements", "r²SCAN": 3.63, "HSE06": 3.65, "PBEsol": 3.51}, {"member": "hydroxylated α-Al₂O₃(0001), with 15.3 bridging OH per nm²", "note": "1s of surface O bonded to H and 2 Al, and to C of the species", "r²SCAN": 2.94, "HSE06": 2.96, "PBEsol": 2.91}, {"member": "hydroxylated monoclinic HfO₂(-111), with 2.3 terminal OH and 2.3 bridging OH per nm²", "note": "4f7/2 of surface Hf bonded to 5 O, and to C of the species; its sort is unchecked against measurements", "r²SCAN": -0.27, "HSE06": -0.29, "PBEsol": -0.22}, {"member": "α-cristobalite SiO₂(101) with 4.9 single silanols per nm²", "note": "1s of surface O bonded to 2 Si, and to C of the species; its sort is unchecked against measurements", "r²SCAN": 1.95, "HSE06": 2.0, "PBEsol": 2.0}], "agreement": {"margin": 0.1, "all methods": {"on_each_member's_sign": {"agree": 8, "disagree": 0, "too_close_to_tell": 2}, "on_each_pair's_order": {"agree": 38, "disagree": 0, "too_close_to_tell": 7}}, "PBEsol against r²SCAN": {"on_each_member's_sign": {"agree": 8, "disagree": 0, "too_close_to_tell": 2}, "on_each_pair's_order": {"agree": 38, "disagree": 0, "too_close_to_tell": 7}, "mean_difference": -0.017, "mean_absolute_difference_as_percent_of_the_mean_size": 4.4, "mean_absolute_difference_in_changes_between_members_as_percent_of_their_mean_size": 4.3}, "RPBE against r²SCAN": {"on_each_member's_sign": {"agree": 4, "disagree": 0, "too_close_to_tell": 1}, "on_each_pair's_order": {"agree": 7, "disagree": 0, "too_close_to_tell": 3}, "mean_difference": -0.018, "mean_absolute_difference_as_percent_of_the_mean_size": 14.3, "mean_absolute_difference_in_changes_between_members_as_percent_of_their_mean_size": 16.4}, "HSE06 against r²SCAN": {"on_each_member's_sign": {"agree": 5, "disagree": 0}, "on_each_pair's_order": {"agree": 10, "disagree": 0}, "mean_difference": 0.014, "mean_absolute_difference_as_percent_of_the_mean_size": 1.2, "mean_absolute_difference_in_changes_between_members_as_percent_of_their_mean_size": 1.5}}}, {"quantity": "C 1s binding energy from the clean face's vacuum level, in eV", "methods_and_checks": ["Plane-wave PAW DFT in VASP 6.6.1, as the difference of total energies with and without a core hole, corrected on a surface for the hole's periodic images. Each functional takes the same structure, which r²SCAN+rVV10 in our DFT code relaxed, mostly from a learned potential's proposal. Each element's binding energies are tied to one measured line, so the functionals' agreement on their size shows little, and it's their changes between members that test them. The runs have a frozen core, and on our test molecules r²SCAN's 2p shifts of Al, Si, P and S were on average 6 to 7% larger than all-electron PySCF's, by up to 0.6 eV, and some metals' were off by as large a share or more. A small shift whose initial- and final-state parts nearly cancel can be off by a larger one. A member with unlike atoms of an element gives the sort that its note names. Unless the quantity names an element, that atom can be of another element from one member to the next, as the one that binds comes first. Outside metals each face has its own zero, its vacuum level, so a change of binding energy between faces includes that of their potentials, and spectra wouldn't show it as it stands. Members can differ in their site and coverage, and their own records have the known errors."], "members": [{"member": "Si(100)-(2×1), with one H on each dimer atom", "note": "1s of C in CH2, bonded to 2 H, and to 2 Si of the surface; its own record has a doubt", "r²SCAN": 287.47, "HSE06": 287.5, "PBEsol": 287.62}, {"member": "β-Si₃N₄(0001) with 6.0 NH₂ and 6.0 NH per nm²", "note": "1s of C in CH2, bonded to 2 H, and to N of the surface; its sort is unchecked against measurements", "r²SCAN": 287.05, "HSE06": 287.08, "PBEsol": 287.21}, {"member": "hydroxylated α-Al₂O₃(0001), with 15.3 bridging OH per nm²", "note": "1s of C in CH2, bonded to 2 H, and to O of the surface", "r²SCAN": 288.47, "HSE06": 288.51, "PBEsol": 288.55}, {"member": "hydroxylated monoclinic HfO₂(-111), with 2.3 terminal OH and 2.3 bridging OH per nm²", "note": "1s of C in CH2, bonded to 2 H, and to O and Hf of the surface; its sort is unchecked against measurements", "r²SCAN": 289.27, "HSE06": 289.34, "PBEsol": 289.35}, {"member": "α-cristobalite SiO₂(101) with 4.9 single silanols per nm²", "note": "1s of C in CH2, bonded to 2 H, and to O and Si of the surface; its sort is unchecked against measurements", "r²SCAN": 291.32, "HSE06": 291.47, "PBEsol": 291.3}], "agreement": {"margin": 0.1, "all methods": {"on_each_member's_sign": {"agree": 5, "disagree": 0}, "on_each_pair's_order": {"agree": 10, "disagree": 0}}, "HSE06 against r²SCAN": {"on_each_member's_sign": {"agree": 5, "disagree": 0}, "on_each_pair's_order": {"agree": 10, "disagree": 0}, "mean_difference": 0.064, "mean_absolute_difference_as_percent_of_the_mean_size": 0.0, "mean_absolute_difference_in_changes_between_members_as_percent_of_their_mean_size": 2.7}, "PBEsol against r²SCAN": {"on_each_member's_sign": {"agree": 5, "disagree": 0}, "on_each_pair's_order": {"agree": 10, "disagree": 0}, "mean_difference": 0.09, "mean_absolute_difference_as_percent_of_the_mean_size": 0.0, "mean_absolute_difference_in_changes_between_members_as_percent_of_their_mean_size": 4.2}}}]}